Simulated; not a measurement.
{"formula": "Sr2Ni4ZnSb3", "space_group": "P-4m2", "property": "orbital make-up of the electronic states", "method": {"name": "r²SCAN, with Löwdin's projections of the states", "program": "our DFT code", "known_error": "In our tests on 61 crystals, our DFT code and VASP agreed within 0.05 eV on a centre and 1 point on a share nine times in ten, but another choice of orbitals often changes a share by 10 to 60% of itself, and typically moves a centre by 0.1 eV, or by 0.3 for an early metal's d and 0.7 for a metal's p."}, "notes": ["Our DFT code projects the states on free atoms' orbitals, made orthogonal by Löwdin's method, and our own script averages over energy, so counts and shares are approximate.", "A shell's centre is the mean energy of the middle 80% of its filled states, over all its element's atoms, and its marks are the means around their 10% and 90% points. Its count includes its share of the bonds, so a formally empty shell has one too.", "In our tests against measurement (in arXiv:1505.05245 and arXiv:2007.11150), r²SCAN put the d states of Zn and Cd 1.6 to 3.2 eV too high.", "Energies are from the Fermi level, and states are counted down to −12 eV, or −17 for Zn 3d, Sb 5s and Sb 5p. A shell may have gaps between its marks, so its centre is a mean and needn't be a level. Weight in a distant band can pull a mark far out, and the centre too.", "Densities of states are of both spins, and are converged to about 5%, except beside narrow peaks and in dips. Those at the Fermi level are averaged over about 0.1 eV, so beside a steep edge they take in its tail.", "The rest of the states lies in shells that aren't named, such as most elements' outer s, or in no orbital, as between the atoms. Most metals' empty p shells aren't projected on, so their neighbours' counts and shares take in part of that weight.", "The empty d shell of Sr is projected on for the shares, and not for the counts.", "The d shell of Sr is wide enough to take in part of the neighbours' states, so its weight at the Fermi level can be too high.", "These states are calculated without spin–orbit coupling, which would split Sb 5p."], "values": {"filled_shells": {"Ni 3d": {"electrons_per_atom": 9.0, "centre_eV": -1.69, "lower_mark_eV": -3.1, "upper_mark_eV": -0.8}, "Zn 3d": {"electrons_per_atom": 10.0, "centre_eV": -7.46, "lower_mark_eV": -7.5, "upper_mark_eV": -7.3}, "Sb 5s": {"electrons_per_atom": 1.7, "centre_eV": -10.03, "lower_mark_eV": -10.9, "upper_mark_eV": -6.4}, "Sb 5p": {"electrons_per_atom": 4.1, "centre_eV": -3.46, "lower_mark_eV": -5.3, "upper_mark_eV": -0.9}}, "states_at_the_fermi_level_per_eV_per_atom": 0.53, "mean_states_per_eV_per_atom_in_ranges_from_the_fermi_level": {"−1.5 to 0 eV": 1.12, "−0.3 to 0 eV": 0.58, "0 to 0.3 eV": 0.46, "0 to 1.5 eV": 0.39}, "shares_at_the_fermi_level_percent": {"Ni 3d": 49, "Sb 5p": 23, "Sr 4d": 15, "Sb 5s": 2, "the rest": 11}, "states_at_the_fermi_level_per_eV_per_atom_of_its_element": {"Sr 4d": 0.41, "Ni 3d": 0.64, "Zn 3d": 0.007, "Sb 5s": 0.027, "Sb 5p": 0.4}}, "structure": {"cell": {"a": 4.419, "c": 10.083}, "sites": [["Sr", "2g", 0, 0.5, 0.2474], ["Ni", "1a", 0, 0, 0], ["Ni", "1b", 0.5, 0.5, 0], ["Ni", "2g", 0, 0.5, 0.6177], ["Zn", "1c", 0.5, 0.5, 0.5], ["Sb", "1d", 0, 0, 0.5], ["Sb", "2g", 0, 0.5, 0.8715]], "relaxed_in": "r²SCAN", "starting_structure": "a calculated one from the Alexandria database"}, "ground_state": {"method": "r²SCAN", "program": "our DFT code", "energy_above_hull_meV_per_atom": 38, "magnetic_order": "none"}, "notes_on_the_results": {"notes": ["Within 1.5 eV of the Fermi level the density of states, per eV and atom and averaged over about 0.1 eV, is highest (4.15) at the lower end of that range. Within 1.5 eV of the Fermi level it is lowest (0.27) at the upper end of that range."]}, "run_times": {"this_property": ["Our DFT code, r²SCAN single point with density of states, 2 runs (10 atoms, 256 k-points, 1,575-point k-mesh for the density of states): 38 to 42 s each on 16 vCPUs (AMD EPYC).", "Of these, the runs added for the analysis of the shells (methods run: r²SCAN) used 10 vCPU-minutes.", "Of these, the runs added for the analysis of the Fermi level (methods run: r²SCAN) used 11 vCPU-minutes.", "A calculation may also rest on runs that weren't added for it."]}}